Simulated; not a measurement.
{"formula": "BaMg2IrGe", "space_group": "P4/mmm", "property": "orbital make-up of the electronic states", "method": {"name": "r²SCAN, with Löwdin's projections of the states", "program": "our DFT code", "known_error": "In our tests on 61 crystals, our DFT code and VASP agreed within 0.05 eV on a centre and 1 point on a share nine times in ten, but another choice of orbitals often changes a share by 10 to 60% of itself, and typically moves a centre by 0.1 eV, or by 0.3 for an early metal's d and 0.7 for a metal's p."}, "notes": ["Our DFT code projects the states on free atoms' orbitals, made orthogonal by Löwdin's method, and our own script averages over energy, so counts and shares are approximate.", "A shell's centre is the mean energy of the middle 80% of its filled states, over all its element's atoms, and its marks are the means around their 10% and 90% points. Its count includes its share of the bonds, so a formally empty shell has one too.", "Energies are from the Fermi level, and states are counted down to −12 eV, or −17 for Ba 5p, Ge 4s and Ge 4p. A shell may have gaps between its marks, so its centre is a mean and needn't be a level. Weight in a distant band can pull a mark far out, and the centre too.", "Densities of states are of both spins, and are converged to about 5%, except beside narrow peaks and in dips. Those at the Fermi level are averaged over about 0.1 eV, so beside a steep edge they take in its tail.", "The rest of the states lies in shells that aren't named, such as most elements' outer s, or in no orbital, as between the atoms. Most metals' empty p shells aren't projected on, so their neighbours' counts and shares take in part of that weight.", "The empty d shell of Ba is projected on for the shares, and not for the counts.", "The d shell of Ba is wide enough to take in part of the neighbours' states, so its weight at the Fermi level can be too high.", "These states are calculated without spin–orbit coupling, which would split Ba 5p and Ir 5d."], "caution": "The crystal's structure or ground state is in some doubt; see the notes after the results.", "structure": {"cell": {"a": 5.089, "c": 4.764}, "sites": [["Ba", "1a", 0, 0, 0], ["Mg", "2e", 0, 0.5, 0.5], ["Ir", "1d", 0.5, 0.5, 0.5], ["Ge", "1c", 0.5, 0.5, 0]], "relaxed_in": "r²SCAN", "starting_structure": "a calculated one from the Alexandria database"}, "values": {"filled_shells": {"Ba 5p": {"electrons_per_atom": 6.0, "centre_eV": -14.33, "lower_mark_eV": -14.4, "upper_mark_eV": -14.2}, "Ir 5d": {"electrons_per_atom": 8.5, "centre_eV": -3.31, "lower_mark_eV": -4.4, "upper_mark_eV": -2.2}, "Ge 4s": {"electrons_per_atom": 1.6, "centre_eV": -9.12, "lower_mark_eV": -10.0, "upper_mark_eV": -5.6}, "Ge 4p": {"electrons_per_atom": 3.5, "centre_eV": -3.2, "lower_mark_eV": -5.4, "upper_mark_eV": -1.0}}, "states_at_the_fermi_level_per_eV_per_atom": 0.42, "mean_states_per_eV_per_atom_in_ranges_from_the_fermi_level": {"−1.5 to 0 eV": 0.29, "−0.3 to 0 eV": 0.43, "0 to 0.3 eV": 0.43, "0 to 1.5 eV": 0.42}, "shares_at_the_fermi_level_percent": {"Ba 5d": 50, "Ir 5d": 21, "Ge 4p": 13, "the rest": 15}, "states_at_the_fermi_level_per_eV_per_atom_of_its_element": {"Ba 5d": 1.06, "Ir 5d": 0.44, "Ge 4s": 0.006, "Ge 4p": 0.28}}, "ground_state": {"method": "r²SCAN", "program": "our DFT code", "energy_above_hull_meV_per_atom": 115, "magnetic_order": "ferromagnetic"}, "notes_on_the_results": {"notes": ["Within 1.5 eV of the Fermi level the density of states, per eV and atom and averaged over about 0.1 eV, is highest (0.68) at the upper end of that range. Within 1.5 eV of the Fermi level it is lowest (0.22) at −1.20 eV.", "The remaining notes are on the crystal's structure and ground state.", "DFT often gives a metal weak moments that the real one lacks, so this one's may not be real."]}, "run_times": {"this_property": ["Our DFT code, r²SCAN single point with density of states, 2 runs (5 atoms, 392 k-points, 2,366-point k-mesh for the density of states, spin-polarised): 13 to 17 s each on 16 vCPUs (AMD EPYC).", "Of these, the runs added for the analysis of the shells (methods run: r²SCAN) used 3.5 vCPU-minutes.", "Of these, the runs added for the analysis of the Fermi level (methods run: r²SCAN) used 4.5 vCPU-minutes.", "A calculation may also rest on runs that weren't added for it."]}}